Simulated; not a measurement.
{"formula": "SrC2O2N2", "space_group": "R3c", "property": "point defect", "of": {"defect": "O on N's site", "site": ["N", "18b", 0.0442, 0.1306, 0.3827]}, "method": {"name": "DD-RSH-CAM supercell at one k-point, with the atoms held where r²SCAN left them after a search in PBEsol, and corrected for its size", "program": "VASP 6.6.1, with our DFT code for the band gap and the permittivities, and pydefect 0.10.1 for the correction"}, "notes": ["Charges from +1 to −1 were calculated, in a supercell of 84 atoms whose images lie 10.8 Å apart. There, at one mean-value k-point, away from Γ, VASP relaxed twelve defect structures with PBEsol, and then, with r²SCAN, the best at each charge that the defect held. A relaxation stops, often at its first step in the second functional, once it is predicted to gain under 4 meV more in the first or 8 meV in the second, and that gain is counted. One that runs out of steps may have up to 50 meV left. The size correction (after Kumagai and Oba) uses a static permittivity of 8.8 to 8.9 by axis. Of two sites it is on the one that is lowest at a charge of +1, by 0.08 eV in PBEsol. Its other charges were started only there, and on another site its levels may differ.", "Only the nearest neighbours are listed, so longer bonds may be left out.", "In our tests on nine oxides of Zn, Cd or main-group metals, DD-RSH-CAM's gap was always wider than the measured one, by 0.7 eV on average. So this gap may be too wide, and levels may lie nearer one edge or both than is given.", "The remaining notes are on the crystal's structure and ground state.", "The gap in r²SCAN is typically 20 to 30% too narrow, by our tests."], "caution": "Some of these results are doubtful; see the notes after them.", "structure": {"cell": {"a": 11.914, "c": 12.56}, "sites": [["Sr", "18b", 0.0049, 0.3573, 0], ["C", "18b", 0.1204, 0.022, 0.1416], ["C", "18b", 0.1263, 0.0423, 0.8811], ["O", "18b", 0.141, 0.4278, 0.8132], ["O", "18b", 0.1704, 0.4175, 0.5421], ["N", "18b", 0.023, 0.1247, 0.6405], ["N", "18b", 0.0442, 0.1306, 0.3827]], "relaxed_in": "r²SCAN", "starting_structure": "a measured one from the Crystallography Open Database"}, "values": {"host_band_gap_eV": 7.28, "stable_charges": [1, -1], "transition_levels": [{"charges": "+1/-1", "above_valence_band_eV": 5.16, "below_conduction_band_eV": 2.12}]}, "ground_state": {"method": "r²SCAN", "program": "our DFT code", "energy_above_hull_meV_per_atom": 0, "magnetic_order": "none"}, "notes_on_the_results": {"notes": ["VASP then ran DD-RSH-CAM on three of the defect's structures and on the perfect cell, with the atoms held. Those are the states that were stable in r²SCAN or might become so, and the hybrid hasn't tested any other charge. The valence-band top is the perfect cell's highest level, moved by r²SCAN's step from its k-point to the true top, and the gap of 7.3 eV is DD-RSH-CAM's by our DFT code. DD-RSH-CAM's share of exact exchange falls from 100% at short range to 33% at long range, which is the inverse of the crystal's electronic permittivity, and is half way between at 0.3 Å.", "As the Fermi level rises through the gap, the defect's charge goes from +1 to −1. (+1/−1) lies 5.16 eV above the valence-band top and 2.12 eV below the conduction-band bottom. It takes more than one electron at once (negative U), and there the charge 0 lies 0.33 eV higher.", "Counting from the valence-band top, the study from r²SCAN's energies, in HSE06's gap of 5.4 eV, has (+1/−1) at 3.91 eV. That puts (+1/−1) 1.47 eV below HSE06's conduction-band bottom.", "At a charge of +1, it has 2 C at 1.39 Å, where N had 2 C at 1.35 Å. At a charge of −1, it has 1 C at 1.33 Å, where N had 2 C at 1.35 Å (of which 1 C is now 1.65 Å away), and 2 C atoms have moved 0.7 Å off their sites.", "At a charge of +1, DD-RSH-CAM leaves a force of 1.3 eV/Å, net of any in the perfect cell, on an atom, so that state might gain up to some tenths of an eV by relaxing."], "on_the_method": {"known_error": "This sort of defect wasn't checked systematically, but donors' levels deeper than 0.1 eV were 0.4 eV from measured ones on average, and anion vacancies' 0.2 eV."}}, "run_times": {"this_property": ["Our DFT code, r²SCAN DFPT permittivity and Born charges with their ground state (42 atoms, 3×3×3 k-mesh, further k-points of its own for the field's response): 27 s on 16 vCPUs (AMD EPYC).", "Our DFT code, RPA@r²SCAN dielectric matrix at one q-point with its ground state (42 atoms, 1 k-point, 2,147 empty bands, 100 eV screening cutoff): 67 s on 16 vCPUs (AMD EPYC).", "Our DFT code, DD-RSH-CAM single point (42 atoms, 3×3×3 k-mesh): 2.0 min on 16 vCPUs (AMD EPYC).", "Our DFT code, DD-RSH-CAM's screened stand-in single point with band energies (42 atoms, 3×3×3 k-mesh, bands at 1 k-point): 3.0 min on 16 vCPUs (AMD EPYC).", "Our DFT code, r²SCAN single point (42 atoms, 3×3×3 k-mesh): 23 s on 4 vCPUs (Intel Xeon 6975P-C).", "Our DFT code, HSE06 single point with band energies (42 atoms, 3×3×3 k-mesh, bands at 1 k-point): 2.4 min on 16 vCPUs (AMD EPYC).", "Our DFT code, r²SCAN single point with band energies (42 atoms, 54 k-points, bands at 4 k-points): 15 s on 16 vCPUs (AMD EPYC).", "Our DFT code, r²SCAN DFPT Γ-point phonons, permittivity and Born charges with their ground state (42 atoms, 3×3×3 k-mesh, further k-points of its own for the field's response): 3.0 min on 16 vCPUs (AMD EPYC).", "pydefect, finite-size charge corrections, 13 runs: 2 to 3 s each on 4 vCPUs, summing to 27 s.", "Its runs, timed or not, include those on the perfect crystal, and the semilocal search for the defect's structures."]}}